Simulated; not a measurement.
{"formula": "CaBi2Se4", "space_group": "R-3m", "property": "dielectric response", "method": {"name": "r²SCAN perturbation theory for the field, and r²SCAN+rVV10 finite displacements for the vibrations, at 0 K", "program": "dft", "known_error": "In our tests of r²SCAN on salts of Pb or Bi, without spin–orbit coupling, the static permittivity was typically 17% from the measured one and up to 68% (12 crystals), and the electronic permittivity was typically 26% too low where it was over 10 (6 crystals)."}, "notes": ["The indices and the reflectance, at normal incidence, hold well below the gap and above the vibrations, and the polarisability is by Clausius and Mossotti's relation. A single permittivity is a mean over directions, and the single index and the reflectance follow from the mean electronic permittivity. The principal indices are listed lowest first, and the birefringence is their spread.", "Tensors have x along a and y in the plane of a and b, and a Born tensor is that of the atom at its site's listed position, with a row for each direction of the field. An element's sites are numbered in the structure's order.", "The listed frequencies are harmonic, at Γ and transverse, with each degenerate set given once. Stability away from Γ wasn't calculated.", "The remaining notes are on the crystal's structure and ground state.", "The ground state's two gaps alone don't show whether spin–orbit coupling has inverted the bands.", "Without spin–orbit coupling, the gap in r²SCAN+rVV10 of a compound of Pb, Bi or Po can be far wider than the real one, as it is in PbTe and Bi₂Te₃.", "With spin–orbit coupling a gap in r²SCAN+rVV10 is usually too narrow, unless the bands are inverted, so it needn't be nearer the real one than the gap without."], "caution": "Some of these results are doubtful; see the notes after them.", "values": {"static_permittivity": 33.3, "electronic_permittivity": 10.4, "ionic_permittivity": 22.9, "refractive_index": 3.22, "principal_refractive_indices": [2.836, 3.401, 3.401], "birefringence": 0.565, "reflectance_below_the_gap": 0.277, "electronic_polarisability_Å3_per_formula_unit": 35.8, "static_permittivity_tensor": [[43.9, 0, 0], [0, 43.9, 0], [0, 0, 12.1]], "electronic_permittivity_tensor": [[11.6, 0, 0], [0, 11.6, 0], [0, 0, 8.04]], "born_charges_e": [{"site": "Ca", "mean": 2.65, "tensor": [[2.37, 0, 0], [0, 2.37, 0], [0, 0, 3.2]]}, {"site": "Bi", "mean": 4.54, "tensor": [[5.73, 0, 0], [0, 5.73, 0], [0, 0, 2.16]]}, {"site": "Se1", "mean": -2.45, "tensor": [[-3.33, 0, 0], [0, -3.33, 0], [0, 0, -0.67]]}, {"site": "Se2", "mean": -3.42, "tensor": [[-3.58, 0, 0], [0, -3.58, 0], [0, 0, -3.09]]}], "infrared_active_frequencies_cm-1": [63, 119, 129, 175, 180, 229], "permittivity_that_each_adds": [16.0, 0.47, 4.26, 0.34, 1.3, 0.55], "other_optical_frequencies_cm-1": [30, 54, 105, 141, 162, 186], "highest_polar_longitudinal_frequency_cm-1": 256}, "structure": {"cell": {"a": 4.159, "c": 39.674}, "sites": [["Ca", "3a", 0, 0, 0], ["Bi", "6c", 0, 0, 0.4257], ["Se", "6c", 0, 0, 0.131], ["Se", "6c", 0, 0, 0.2906]], "relaxed_in": "r²SCAN+rVV10", "starting_structure": "a calculated one from the Alexandria database"}, "ground_state": {"method": "r²SCAN+rVV10", "program": "dft", "energy_above_hull_meV_per_atom": 19, "magnetic_order": "none"}, "notes_on_the_results": {"notes": ["The least direct gap is only 1.07 eV in r²SCAN+rVV10, whose gaps are usually too narrow, and spin–orbit coupling is left out, so the electronic permittivity and the figures that follow from it may be far off.", "Of the 22.9 that the ions add to the mean permittivity, 16.0 comes from the vibration at 63 cm⁻¹ (kinetic energy 51% Se, 34% Bi and 15% Ca) and 4.26 from that at 129 cm⁻¹ (81% Se and 11% Bi). The polar vibrations' mean frequency, weighted by what each adds and taken over inverse squares, is 72 cm⁻¹.", "The lowest optical vibration's kinetic energy is 81% Bi and 19% Se, and the highest one's 83% Ca and 15% Se.", "Spin–orbit coupling more than halves the gap in r²SCAN+rVV10, so these values, which leave it out, may be far off.", "The structure's symmetry forbids piezoelectricity."]}, "run_times": {"this_property": ["r²SCAN+rVV10 finite-difference Γ-point phonons with their ground state (7 atoms, 128 k-points): 33 s on 16 vCPUs (AMD EPYC).", "r²SCAN DFPT permittivity and Born charges with their ground state (7 atoms, 128 k-points, 432-point k-mesh for the density and further k-points of its own for the field's response): 45 s on 16 vCPUs (AMD EPYC).", "Together these used 21 vCPU-minutes."]}}